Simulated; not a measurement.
{"formula": "CsAuCl3", "space_group": "I4/mmm", "property": "each d shell's own U and V, and the gap and moments with them", "method": {"name": "linear response for U and V, starting from the crystal as relaxed in r²SCAN+rVV10", "program": "dft", "settings": {"element": "Au"}, "run_in": "PBEsol+U+V", "as_run": ["The DFT code calculated U and V by linear response in PBEsol, without spin and with no atom moved, and repeated that until they were self-consistent."], "by_quantity": ["band gap: PBEsol with its own U and V"], "in_general": "U, the repulsion within a d shell, and V, that with the ligands' p shells, come from their occupations' response to shifted levels, self-consistently in PBEsol, on the ground state's structure and magnetic order. A U belongs to its functional and orbitals, here the 2+ ions'. Gaps missed measured ones by 0.7 eV on average. A 3d oxide's valence top can be falsely O p, as in LiCoO₂. The DFT code calculates the states, their responses and each U and V. Our own scripts take means, gaps and orbitals' shares from its outputs, and the middle of any V that it gives only as a range.", "caveats": ["U and V are calculated, but the orbitals on which they act were chosen here partly for giving gaps nearer to some measured ones, perhaps including this crystal's."]}, "notes": ["The DFT code calculated U and V by linear response in PBEsol, without spin and with no atom moved, and repeated that until they were self-consistent."], "values": {"mean_U_by_linear_response_in_eV": 6.44, "mean_V_to_the_ligands_by_linear_response_in_eV": 0.06, "band_gap_by_PBEsol+U+V_in_eV": 0.23, "largest_moment_of_an_atom_by_PBEsol+U+V_in_μB": 0, "d_share_of_the_valence-band_top_by_PBEsol+U+V_in_%": 41}, "structure": {"cell": {"a": 7.342, "c": 10.799}, "sites": [["Cs", "4d", 0, 0.5, 0.25], ["Au", "2a", 0, 0, 0], ["Au", "2b", 0, 0, 0.5], ["Cl", "4e", 0, 0, 0.2143], ["Cl", "8h", 0.2744, 0.2744, 0]], "relaxed_in": "r²SCAN+rVV10", "starting_structure": "a measured one from the Crystallography Open Database"}, "notes_on_the_results": {"notes": ["U: Au2 6.44 eV. V: Au–Cl 0.06 eV at 2.34 Å. Where the d atoms and their ligands form no network in three dimensions, as here, the response fixes U − V much better than either, and V can come out near zero or under it.", "The d shell is full on Au1, which gets no U, since a full shell barely responds. Where the same element also has open shells, the full ones' bonds keep a V, of −0.64 to 0.63 eV.", "Raising the d levels of one Au atom drives electrons out of its shell at 0.135 per eV with the potential held, and at 0.0711 once the other electrons have responded. U is roughly the difference of those two rates' reciprocals.", "Occupations of the natural d orbitals, out of 1: Au2, 9.36 electrons, 0.99 × 3, 0.97, 0.74 of each spin; Au1, 9.51 electrons, 0.99 × 3, 0.94, 0.85 of each spin.", "Band gap: U and V give 0.23 eV, the same U alone gives 0.18 eV, and plain PBEsol gives 0.34 eV. A U lowers any orbital that bonding has more than half filled, even a formally empty one, and so can narrow a gap.", "Within 0.3 eV of the k-mesh's band edges, the valence band is 43% Cl p, 41% Au d and 16% other orbitals, and the conduction band 65% Cl p and 30% Au d. Here d is counted on the 2+ ions' orbitals, and the other orbitals are all the rest, such as s bands and the other cations' empty shells."]}, "run_times": {"this_calculation": ["PBEsol+U+V self-consistent Hubbard parameters by DFPT with ground states and bands (10 atoms, 2×2×2 k-mesh, 2×2×2 q-mesh): 5.9 min on 4 vCPUs (Intel Xeon)."]}}